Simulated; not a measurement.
{"formula": "Cu2BeGeS4", "space_group": "I-42m", "property": "electronic permittivity and Born charges", "method": {"name": "HSE06 perturbation theory, with the ions held, on the structure from r²SCAN", "program": "dft", "known_error": "In our tests of HSE06 on 19 crystals without moments, the electronic permittivity was typically 2% from the measured one, and at worst 35% too low."}, "notes": ["Those differ slightly, which adds to the error of any difference between the runs, and can by itself fail a check.", "The indices and the reflectance, at normal incidence, hold well below the gap and above the vibrations, and the polarisability is by Clausius and Mossotti's relation. A single permittivity is a mean over directions, and the single index and the reflectance follow from the mean electronic permittivity. The principal indices are listed lowest first, and the birefringence is their spread.", "Tensors have x along a and y in the plane of a and b, and a Born tensor is that of the atom at its site's listed position, with a row for each direction of the field.", "The structure's stability wasn't tested in HSE06.", "The remaining notes are on the crystal's structure and ground state.", "r²SCAN puts Cu's and Ag's filled d levels too high, so such a compound's gap is typically 0.6 to 1.1 eV too narrow, and can close."], "caution": "Some of these results are doubtful; see the notes after them.", "structure": {"cell": {"a": 5.072, "c": 10.663}, "sites": [["Cu", "4d", 0, 0.5, 0.25], ["Be", "2a", 0, 0, 0], ["Ge", "2b", 0, 0, 0.5], ["S", "8i", 0.2398, 0.2398, 0.1198]], "relaxed_in": "r²SCAN", "starting_structure": "a calculated one, made by putting other elements into a structure from the Materials Project or the Crystallography Open Database and relaxing it with the learned potential PET-OMat"}, "values": {"electronic_permittivity": 6.57, "refractive_index": 2.56, "principal_refractive_indices": [2.524, 2.524, 2.638], "birefringence": 0.114, "reflectance_below_the_gap": 0.192, "electronic_polarisability_Å3_per_formula_unit": 21.3, "electronic_permittivity_tensor": [[6.37, 0, 0], [0, 6.37, 0], [0, 0, 6.96]], "born_charges_e": [{"site": "Cu", "mean": 0.63, "tensor": [[0.61, 0.1, 0], [-0.1, 0.61, 0], [0, 0, 0.65]]}, {"site": "Be", "mean": 1.83, "tensor": [[2.07, 0, 0], [0, 2.07, 0], [0, 0, 1.35]]}, {"site": "Ge", "mean": 2.98, "tensor": [[3.04, 0, 0], [0, 3.04, 0], [0, 0, 2.86]]}, {"site": "S", "mean": -1.52, "tensor": [[-1.58, -0.62, -0.1], [-0.62, -1.58, -0.1], [0.16, 0.16, -1.38]]}]}, "ground_state": {"method": "r²SCAN", "program": "dft", "energy_above_hull_meV_per_atom": 26, "magnetic_order": "none"}, "notes_on_the_results": {"notes": ["Where the gap without exact exchange is narrow or closed, as it is here, HSE06's electronic permittivity can be far off."]}, "run_times": {"this_property": ["HSE06 single point (8 atoms, 75 k-points): 13 s on 16 vCPUs (AMD EPYC).", "HSE06 DFPT permittivity and Born charges with their ground state (8 atoms, 75 k-points): 8.6 min on 16 vCPUs (AMD EPYC).", "HSE06 DFPT permittivity and Born charges with their ground state (8 atoms, 245 k-points): 39 min on 32 vCPUs (AMD EPYC).", "r²SCAN DFPT permittivity and Born charges with their ground state (8 atoms, 75 k-points): 72 s on 4 vCPUs (AMD EPYC).", "r²SCAN DFPT permittivity and Born charges with their ground state (8 atoms, 288 k-points, further k-points of its own for the field's response): 19 s on 16 vCPUs (AMD EPYC).", "Together these used 23 vCPU-hours."]}}